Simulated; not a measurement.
{"formula": "CaIrO3", "space_group": "Pnma", "property": "magnetic moments under pressure", "method": {"name": "r²SCAN, from cells of slightly less and more volume with the shape and atoms relaxed, at 0 K", "program": "dft", "known_error": "In our tests of r²SCAN on three strongly magnetic metals, the net moment's fall with pressure was within 12% of the measured one in two of them, but three times too small in YFe₂, and in 29 crystals whose d ln m/d ln V was 1 or more, another meta-GGA found no magnetic order in half, and typically differed by a factor of two in the rest."}, "notes": ["The values leave out spin–orbit coupling.", "The remaining notes are on the crystal's structure and ground state.", "A real form can lie above another if it is made at high pressure or temperature. DFT can also misrank two forms, as r²SCAN puts rutile above anatase, and hcp Co above bcc.", "Without a U, r²SCAN can turn an insulating oxide or halide with moments into a metal.", "r²SCAN can give a metal moments that are too large, or that the real one lacks, and can choose the wrong order."], "caution": "The crystal's structure or ground state is in some doubt; see the notes after the results.", "values": {"log_moment_slope_with_log_volume": 0.25, "hydrostatic_bulk_modulus_GPa": 191}, "measured": ["The measured bulk modulus is 198 GPa, fitted with a pressure derivative of 1.2, by diamond-anvil compression to 8 GPa, on a single crystal (Ballaran et al., American Mineralogist, 2007).", "Crystals usually soften as they warm, so a modulus that is measured at room temperature tends to lie below the true one at 0 K.", "Measured: bulk modulus 198 GPa (single crystal, single-crystal compression to 8 GPa)."], "structure": {"cell": {"a": 5.632, "b": 7.657, "c": 5.296}, "sites": [["Ca", "4c", 0.0653, 0.25, 0.4797], ["Ir", "4a", 0, 0, 0], ["O", "4c", 0.4593, 0.25, 0.6083], ["O", "8d", 0.1965, 0.5531, 0.6899]], "relaxed_in": "r²SCAN", "starting_structure": "a calculated one from the Materials Project"}, "ground_state": {"method": "r²SCAN", "program": "dft", "energy_above_hull_meV_per_atom": 39, "magnetic_order": "ferromagnetic"}, "notes_on_the_results": {"notes": ["With 2% less and more volume (steps of 0.02 in ln V), and the shape and atoms relaxed, in the same magnetic order, the pressure changes by +3.96 and −3.68 GPa, which is a bulk modulus of 191 GPa. Each 1% of volume changes a by 0.14%, b by 0.37% and c by 0.49%.", "The integral of the spin density's size, which is 0.21 μB per atom, changes by −0.64% when squeezed and by +0.38% when stretched, so d ln m/d ln V is 0.25. The net moment changes by −0.006 and +0.003 μB per formula unit.", "The remaining notes are on the crystal's structure and ground state.", "The crystal lies 39 meV per atom above another structure of this formula, a measured one (COD 9010357) in space group Cmcm.", "The moments vanish in a run with spin–orbit coupling, so the magnetic order that is given may exist only without it."]}, "run_times": {"this_property": ["r²SCAN relaxation in a fixed cell, 6 runs (20 atoms, 392 k-points, spin-polarised): from 62 s (2 steps) to 2.9 min (4 steps) on 16 vCPUs, summing to 11 min."]}}